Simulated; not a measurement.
{"formula": "FrNiPdF5", "space_group": "Imma", "property": "effective masses", "method": {"name": "r²SCAN+U without spin–orbit coupling or phonons, as the bare bands' conductivity masses, averaged over each edge's carriers at 300 K", "program": "The DFT code and BoltzTraP2 26.3.1", "known_error": "We have no test on magnets or on bands as narrow as its electrons', whose masses depend strongly on the functional and the U, and whose real carriers often hop as small polarons."}, "notes": ["A carrier's mass is the harmonic mean over directions.", "The distance to the next band is the least at one k-point, among the states within 0.1 eV of the edge.", "Spin–orbit coupling on its heavy atoms can change the masses markedly.", "The moments are held in their order, which a real crystal may have lost at 300 K. Another order, even of nearly the same energy, can halve or double a heavy mass.", "Values are capped at 50 mₑ. A heavier mass is only rough, and the interpolation's noise can make it far too light.", "These masses can depend strongly on the U, and with the same U two codes differed by a quarter in one of our tests. Real carriers in such a crystal may hop as small polarons, which are left out.", "Coordinates of k are in the reciprocal axes of the conventional cell.", "The remaining notes are on the crystal's structure and ground state.", "Nearly all the compounds of Fr from which the hull is built are copies of like elements' compounds, so a missing competing phase is likelier than usual.", "In our tests on five chlorides and bromides, the gap in r²SCAN with a U was up to 1.5 eV too narrow. We have tested no fluoride, whose gap may be several eV too narrow.", "r²SCAN+U can choose the wrong magnetic order, or give one to a crystal that really has none."], "caution": "Some of these results are doubtful; see the notes after them.", "values": {"electron_mass_mₑ": 3.4, "electron_masses_by_direction_mₑ": {"along c": 1.8, "along b": 3.0, "along a": "over 50"}, "electron_density_of_states_mass_mₑ": 5.8, "effective_density_of_conduction_states_at_300_K_per_cm3": 3.5e+20, "conduction_bottom_at": "zone-boundary point k = (0, 0, 1)", "distance_to_the_next_conduction_band_of_its_spin_eV": 0.12, "hole_mass_mₑ": 1.5, "hole_masses_by_direction_mₑ": {"along a": 0.54, "along c": 15, "along b": 24}, "hole_density_of_states_mass_mₑ": 4.1, "effective_density_of_valence_states_at_300_K_per_cm3": 2.1e+20, "valence_top_at": "Γ", "distance_to_the_next_valence_band_of_its_spin_eV": 0.72}, "structure": {"cell": {"a": 6.677, "b": 7.549, "c": 10.549}, "sites": [["Fr", "4e", 0, 0.25, 0.6212], ["Ni", "4a", 0, 0, 0], ["Pd", "4c", 0.25, 0.25, 0.25], ["F", "4e", 0, 0.25, 0.9318], ["F", "16j", 0.221, 0.0635, 0.1205]], "relaxed_in": "r²SCAN+U (U = 2.4 eV on Ni)", "starting_structure": "a guess, made by putting other elements into another crystal's structure, with its cell estimated from like compounds, by learned potentials and a fit to DFT's volumes"}, "ground_state": {"method": "r²SCAN+U", "program": "dft", "energy_above_hull_meV_per_atom": 0, "magnetic_order": "antiferromagnetic"}, "notes_on_the_results": {"notes": ["Electrons, whose edge lies at the zone-boundary point k = (0, 0, 1): 1.82 mₑ along c, 3.03 along b and 64 along a, with a harmonic mean of 3.35. Their density-of-states mass, with all bands and valleys, is 5.79 mₑ. At the edge's own wavevector, the next band of its spin lies 0.41 eV higher. Among the states within 0.1 eV of the edge, that vertical distance falls to about 0.12 eV.", "The gap of these bands, 1.31 eV, is well under HSE06's, 3.14, but HSE06 can overstate the gaps of such compounds, so either may be the nearer."]}, "run_times": {"this_property": ["r²SCAN+U single point with band energies, 5 runs (16 atoms, 144 k-points, spin-polarised): from 33 s (bands at 57 k-points) to 2.2 min (bands at 320 k-points) on 16 vCPUs, summing to 7.1 min.", "BoltzTraP2, band interpolation and Boltzmann transport (16 atoms, 6 bands, 567 irreducible k-points): 3 s on 4 vCPUs (AMD EPYC).", "Together these used 1.9 vCPU-hours."]}}